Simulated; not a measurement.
{"formula": "Sr3EuRhO6", "space_group": "R-3c", "property": "orbital make-up of the electronic states", "method": {"name": "r²SCAN, with Löwdin's projections of the states", "program": "our DFT code", "known_error": "In our tests on 61 crystals, our DFT code and VASP agreed within 0.05 eV on a centre and 1 point on a share nine times in ten, but another choice of orbitals often changes a share by 10 to 60% of itself, and typically moves a centre by 0.1 eV, or by 0.3 for an early metal's d and 0.7 for a metal's p."}, "notes": ["Our DFT code projects the states on free atoms' orbitals, made orthogonal by Löwdin's method, and our own script averages over energy, so counts and shares are approximate.", "A shell's centre is the mean energy of the middle 80% of its filled states, over all its element's atoms, and its marks are the means around their 10% and 90% points. Its count includes its share of the bonds, so a formally empty shell has one too.", "What a shell has below the lowest energy that is counted, as in the 2s bands of N, O and F, is left out, so its count can be short.", "Energies are from the valence-band top, and states are counted down to −12 eV. A shell may have gaps between its marks, so its centre is a mean and needn't be a level. Weight in a distant band can pull a mark far out, and the centre too.", "The shares of the highest filled and the lowest empty state are means over any states that are degenerate with them. Those within 0.3 eV can differ, since a flatter band nearby can outweigh that state.", "The rest of the states lies in shells that aren't named, such as most elements' outer s, or in no orbital, as between the atoms. Most metals' empty p shells aren't projected on, so their neighbours' counts and shares take in part of that weight.", "The empty d shell of Sr is projected on for the shares, and not for the counts.", "The d shells of Sr and Eu are wide enough to take in part of the neighbours' states, so their weight in the filled states can be too high.", "These states are calculated without spin–orbit coupling, which would split Eu 4f.", "The remaining notes are on the crystal's structure and ground state.", "r²SCAN puts Eu's filled 4f levels too high, which narrows the gap of a compound of divalent Eu or closes it, and its volume can be 5% too small. It also binds trivalent Eu too weakly, by about 0.6 eV for each Eu atom beyond its usual error, in our test against measurement.", "Beside the open 4f shell of trivalent Ce, Eu or Yb, the gap in r²SCAN usually opens at the 4f levels, and was 4 to 8 times too narrow in our tests on five oxides.", "r²SCAN can choose the wrong magnetic order, or give one to a crystal that really has none."], "caution": "The crystal's structure or ground state is in some doubt; see the notes after the results.", "values": {"filled_shells": {"Eu 5d": {"electrons_per_atom": 1.3, "centre_eV": -3.35, "lower_mark_eV": -4.9, "upper_mark_eV": -1.4}, "Eu 4f": {"electrons_per_atom": 6.3, "centre_eV": -0.86, "lower_mark_eV": -2.1, "upper_mark_eV": -0.4}, "Rh 4d": {"electrons_per_atom": 7.3, "centre_eV": -2.61, "lower_mark_eV": -4.8, "upper_mark_eV": -0.2}, "O 2p": {"electrons_per_atom": 5.1, "centre_eV": -2.88, "lower_mark_eV": -4.6, "upper_mark_eV": -1.2}}, "shares_within_0.3_eV_of_the_valence_band_top_percent": {"Rh 4d": 51, "O 2p": 37, "Eu 4f": 7, "Sr 4d": 2, "Eu 5d": 1, "the rest": 2}, "shares_within_0.3_eV_of_the_conduction_band_bottom_percent": {"Eu 4f": 73, "O 2p": 13, "Rh 4d": 11, "Sr 4d": 1, "the rest": 1}, "shares_of_the_highest_filled_state_percent": {"Rh 4d": 52, "O 2p": 42, "Eu 4f": 2, "Sr 4d": 1, "the rest": 3}, "shares_of_the_lowest_empty_state_percent": {"Eu 4f": 77, "O 2p": 11, "Rh 4d": 10, "Sr 4d": 1, "the rest": 1}}, "structure": {"cell": {"a": 9.801, "c": 11.447}, "sites": [["Sr", "18e", 0.3695, 0, 0.25], ["Eu", "6a", 0, 0, 0.25], ["Rh", "6b", 0, 0, 0], ["O", "36f", 0.0247, 0.1819, 0.392]], "relaxed_in": "r²SCAN", "starting_structure": "a calculated one from the Materials Project"}, "ground_state": {"method": "r²SCAN", "program": "our DFT code", "energy_above_hull_meV_per_atom": 0, "magnetic_order": "antiferromagnetic"}, "notes_on_the_results": {"notes": ["The remaining notes are on the crystal's structure and ground state.", "Its Eu has a moment of about 6 μB, which marks it as trivalent, or nearly so. The real trivalent ion has no moment in its ground state, since its orbital moment, which is left out here, cancels its spin. r²SCAN also puts its one empty majority-spin 4f level at or just above the Fermi level, which closes any real gap or makes it far too narrow."]}, "run_times": {"this_property": ["Our DFT code, r²SCAN single point with density of states, 2 runs (22 atoms, 5×5×5 k-mesh, 8×8×8 k-mesh for the density of states, spin-polarised): 1.7 to 1.9 min each on 16 vCPUs (AMD EPYC).", "Of these, the runs added for the analysis of the shells (methods run: r²SCAN) used 30 vCPU-minutes.", "Of these, the runs added for the analysis of the band edges (methods run: r²SCAN) used 27 vCPU-minutes.", "A calculation may also rest on runs that weren't added for it."]}}